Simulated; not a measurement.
{"formula": "Sc2SbSe", "space_group": "Pmmn", "property": "surface energy and work function", "of": {"face": "(1 0 1)", "termination": "SbSe, with 2 Sc at 1.11 Å beneath it as cut"}, "method": {"name": "r²SCAN on a slab", "program": "dft", "known_error": "In our r²SCAN tests, work functions were 0.2 eV too low on average and up to 0.7 (37 faces of 16 crystals), and five elements' mean surface energies within 21% of measurement; compounds' are untested."}, "notes": ["The surface stress is rough: in our test on one face of a metal, it went from 0.8 to 1.9 N/m with the mesh and the thickness.", "The cut breaks 7.4 Sc–Sb (2.90 Å) and 7.4 Sc–Se (2.82 Å) bonds per nm², for the two new faces together.", "The slab is bare and stoichiometric. A learned potential (PET-OMat) chose its cut and starting positions, from which r²SCAN relaxed it. A reconstruction may have been missed, and no other thickness was tried.", "The values leave out spin–orbit coupling."], "caution": "The crystal's structure or ground state is in some doubt; see the notes after the results.", "values": {"surface_energy_J_per_m2": 0.86, "work_function_eV": 4.22, "tensile_surface_stress_averaged_over_directions_N_per_m": 0.3, "outer_atoms_move_out_from_slab_middle_A": {"Sb": 0.07, "Se": -0.16}}, "structure": {"origin_choice": 2, "cell": {"a": 4.016, "b": 6.66, "c": 6.992}, "sites": [["Sc", "4e", 0.25, 0.0021, 0.2383], ["Sb", "2a", 0.25, 0.25, 0.5827], ["Se", "2b", 0.25, 0.75, 0.9197]], "relaxed_in": "r²SCAN", "starting_structure": "a calculated one from the Open Quantum Materials Database", "slab": {"atoms": 24, "thickness_A": 10.4, "surface_cell": {"a": 6.66, "b": 8.06, "gamma": 90.0}}}, "ground_state": {"method": "r²SCAN", "program": "dft", "energy_above_hull_meV_per_atom": 33, "magnetic_order": "none"}, "notes_on_the_results": {"notes": ["The remaining notes are on the crystal's structure and ground state.", "The crystal lies 33 meV per atom above another structure of this formula, one built by analogy with a form of Sc₂SbS, in space group Pnma."]}, "run_times": {"this_property": ["The learned potential PET-OMat, first guess at the structure, which DFT may not use (8 atoms): 9 s on 4 vCPUs (AMD EPYC).", "The learned potential PET-OMat, screening and relaxations of candidate slabs, 3 runs (at most 112 atoms): from 33 s (1 face) to 3.2 min (14 faces) on 16 vCPUs (AMD EPYC), summing to 4.4 min.", "r²SCAN relaxation in a fixed cell, 2 runs (cell with vacuum): 34 s (16 atoms, 54 k-points, 4 steps) and 4.8 min (24 atoms, 36 k-points, 5 steps) on 4 vCPUs.", "r²SCAN relaxation in a fixed cell (24 atoms, 30 k-points, cell with vacuum, 4 steps): 4 s on one H100 GPU.", "r²SCAN single point, 5 runs: from 39 s (8 atoms, 1,176 k-points) to 3.2 min (24 atoms, 63 k-points, cell with vacuum) on 4 vCPUs, summing to 8.6 min.", "r²SCAN single point (24 atoms, 84 k-points, cell with vacuum): 35 s on 16 vCPUs (AMD EPYC).", "Together these used 2.3 vCPU-hours and 4 s of an H100.", "These runs were for 3 cuts of its faces together."]}}